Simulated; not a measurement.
{"formula": "Ag3Co(CN)6", "space_group": "P-31m", "property": "lattice thermal conductivity", "of": {"temperature_K": 300}, "method": {"name": "the phonons' Boltzmann equation with three-phonon, four-phonon and isotope scattering, and wave-like tunnelling between branches, on forces from r²SCAN", "program": "The DFT code, phono3py 4.13 and FourPhonon 1.3, with our own scripts for the force constants", "known_error": "In our tests near 300 K, some in PBEsol, crystals that were too anharmonic for this method or had imaginary modes came out at 0.3 to 4 times the measured value."}, "notes": ["The crystal is taken as perfectly ordered, and any mixing of its elements on one kind of site, as in a solid solution, would usually lower the conductivity, and greatly if their masses differ widely.", "Wavevectors q are in the reciprocal axes of the conventional cell.", "The remaining notes are on the crystal's structure and ground state.", "The gap in r²SCAN is typically 20 to 30% too narrow, by our tests."], "caution": "Some of these results are doubtful; see the notes after them.", "values": {"conductivity_W_per_m_K": null}, "structure": {"cell": {"a": 6.658, "c": 7.411}, "sites": [["Ag", "3f", 0.5, 0, 0], ["Co", "1b", 0, 0, 0.5], ["C", "6k", 0.2218, 0, 0.3462], ["N", "6k", 0.3455, 0, 0.2366]], "relaxed_in": "r²SCAN", "starting_structure": "a calculated one from the Materials Project"}, "ground_state": {"method": "r²SCAN", "program": "dft", "energy_above_hull_meV_per_atom": 370, "magnetic_order": "none"}, "notes_on_the_results": {"notes": ["The conductivity isn't settled, since the calculation gives its phonons a mean width of 23.5% of their frequencies, counting none as over 100%, which is too wide for the method, whose limit is 8%. That width may be the method's error, since the crystal has stiff bonds, with phonons up to 2260 cm⁻¹, and where such bonds swing, as in a molecular ion, this method can overstate four-phonon scattering. Without four-phonon scattering, whose calculated rates are unsure once they are so high, the mean width would be 3.4%. The fitted force constants give no imaginary phonon.", "The solution itself came to 1.20 W/(m K), as a mean over directions. That and the figures below may be far off, and count as no values. In our tests, crystals that were too anharmonic mostly came out at 0.4 to 0.9 times their measured conductivities, but CuI at 4 times. The force constants were fitted to the forces in 84 randomly displaced supercells, with Born charges found by perturbation theory with r²SCAN.", "By direction, the solution came to 0.76 W/(m K) in the plane of a and b, and 2.07 along c.", "The heat capacity is 1.68 MJ/(m³ K). In displacements as large as classical thermal motion's, the cubic forces are 15% of the harmonic ones. The strongest bonds set that figure, which says little of a loosely held atom. Over all the modes, most of which carry little heat, the phonons' widths are on average 23.5% of their frequencies, and would be 3.4% without four-phonon scattering. Four-phonon collisions make 59% of the scattering of those that carry the heat.", "Half of the heat is carried by phonons below 67 cm⁻¹, and nine tenths below 249, in a spectrum that reaches 2260 and whose widest gap runs from 600 to 2222. Half is carried by free paths of over 1.7 nm, in modes that hold 4.9% of the heat capacity. Half is carried by phonons that are faster than 2.6 km/s, and half by those that live longer than 0.64 ps. These medians follow whichever modes still carry the heat, so more scattering can raise them. Those figures are of the mean over directions. In the worst one, half of the heat is carried by modes that hold 3.4% of the heat capacity, and the carriers' velocities have a median component that way of 1.4 km/s, and their lifetimes a median of 0.51 ps. In the best, those are 3.2%, 2.6 km/s and 0.69 ps.", "By frequency, in steps of 50 cm⁻¹ from zero, the shares of the heat are 33, 31, 10, 4, 11 and 5%, with 4% above 300. By branch, counted from the lowest at each wavevector, the first 6 carry 13, 11, 3, 0, 0 and 0%, and the other 42 together 72%.", "These are the 8 modes with the largest shares of the heat on this mesh of 567 wavevectors, each with its number of equivalent wavevectors, its frequency, speed and lifetime, and their joint share: branch 1 at q = (1/9, 0, 1/7), ×12, 12 cm⁻¹, 2.2 km/s, 8.5 ps, 3.6%; branch 2 at q = (1/9, 0, 1/7), ×12, 22 cm⁻¹, 2.3 km/s, 4.7 ps, 2.2%; branch 2 at q = (1/9, 0, 0), ×6, 17 cm⁻¹, 2.4 km/s, 6.3 ps, 1.6%; branch 2 at q = (1/9, 1/9, 0), ×6, 22 cm⁻¹, 3.2 km/s, 3.8 ps, 1.4%; branch 2 at q = (1/9, 1/9, 1/7), ×6, 18 cm⁻¹, 2.7 km/s, 4.9 ps, 1.3%; branch 1 at q = (2/9, 0, 1/7), ×12, 19 cm⁻¹, 2.2 km/s, 3.8 ps, 1.2%; branch 7 at q = (4/9, 0, 1/7), ×12, 49 cm⁻¹, 2.9 km/s, 2.2 ps, 1.1%; branch 3 at q = (1/9, 0, 0), ×6, 19 cm⁻¹, 2.4 km/s, 4.0 ps, 1.1%. The modes nearest Γ also stand for the longer waves that the mesh misses, so their shares, and those of the lowest frequencies, depend on the mesh. The four-phonon rates are sampled at random, so the lifetime and share of a mode that is scattered mostly that way can be far off.", "It would be 118% higher without four-phonon scattering, the same with one isotope of each element, and 2% lower by relaxation times, which treat every collision as resisting the flow. Tunnelling between modes gives 52% of it, or 0.62 W/(m K), which is left out of the shares of the heat above. Our own correction for the longest sound waves, which phono3py's mesh samples poorly, gives 2% of the conductivity. In grains of 100 nm, whose walls scatter every phonon, it is 1.17 W/(m K), or 98% as much. That includes 0.62 W/(m K) of tunnelling, which was calculated again with the walls' scattering added to the modes' widths. Of the heat in those grains, tunnelling aside, half is carried below 68 cm⁻¹ and nine tenths below 251, and the lowest three branches carry 25%. With tunnelling, the conductivity within such a grain is 0.75 W/(m K) along a, 0.75 along b and 2.02 along c. Tunnelling isn't calculated again for the mean values without four-phonon scattering and with one isotope of each element, but is held at 0.62 W/(m K).", "By the fitted force constants, the lowest optical mode at Γ is 42 cm⁻¹, moving the atoms mostly perpendicular to c, with 97% of its kinetic energy on Ag; and the lowest mode of the waves that double the cell, at A, is 16 cm⁻¹, with 81% of its kinetic energy on Ag and 14% on N. Under 40 cm⁻¹ the fit can be off by tens of cm⁻¹, and can hide a weak instability. A mode can be low because its atoms are heavy, so these shares needn't show which atom is held most loosely.", "At 300 K its phonons are strongly damped. Heat then also shifts their frequencies, which is left out, and can change the value by a third or more. The widths and the four-phonon share may be too high, and the conductivity too low, since the crystal has stiff bonds, with phonons up to 2260 cm⁻¹, and where such bonds swing, as in a molecular ion, this method can overstate four-phonon scattering.", "In its harmonic spectrum, by frozen waves, a mode at Γ or on the zone's boundary is too soft, beside the calculation's noise, to be sure of its frequency or that it's real.", "The remaining notes are on the crystal's structure and ground state.", "The crystal's relaxation moved far from the starting structure."]}, "run_times": {"this_property": ["Drawing of randomly displaced supercells: 2 s on 4 vCPUs (AMD EPYC).", "r²SCAN single point, 82 runs: from 7 s (64 atoms, 4 k-points) to 21 s (80 atoms, 2×2×2 k-mesh) on 16 vCPUs (AMD EPYC), summing to 15 min.", "r²SCAN single point, 6 runs (48 atoms, 4 k-points): 17 to 20 s each on 4 vCPUs (AMD EPYC), summing to 1.8 min.", "r²SCAN DFPT permittivity and Born charges with their ground state (16 atoms, 48 k-points, further k-points of its own for the field's response): 14 s on 16 vCPUs (AMD EPYC).", "phono3py and FourPhonon, phonon Boltzmann transport with three-phonon scattering and randomly sampled four-phonon processes, after a fit of force constants to given forces (16 atoms, 567 three-phonon q-points): 5.1 min on 16 vCPUs (AMD EPYC).", "Together these used 5.6 vCPU-hours."]}}